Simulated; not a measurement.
{"formula": "ZrPdAl", "space_group": "Cmcm", "property": "optical response and colour of a metal", "method": {"name": "r²SCAN", "program": "dft", "known_error": "In our tests on 21 metals, its reflectance near 633 nm missed the measured one by 4 percentage points in the median, but by 19 to 28 in copper, TiN and AuAl₂, and in an earlier test by 38 in VN."}, "notes": ["The spectrum is that of independent particles, without local fields or spin–orbit coupling. The free electrons' damping isn't calculated, but taken as 0.1 eV. The transitions between bands are smeared by 0.1 eV, and their lifetimes, which would smooth peaks and dips, are left out.", "A reflectance is a flat surface's at normal incidence, and the colour is that of its mirror reflection in daylight. They and ε are means over polarisations. The film is free-standing and has that mean ε, and the sunlight is AM1.5G. The sphere is far smaller than the wavelength, and a value for a range is a mean over photon energy.", "The lowest plasmon is taken as the first energy at which ε₁ rises through zero with an ε₂ under 2, or under 5 if that zero is sharp. The strongest peak of energy loss can lie far higher. Over 8 eV ε₁ often grazes zero, so the plasmon can be many eV wide, and another zero could have counted. Its energy hasn't been tested against measurement."], "caution": "The crystal's structure or ground state is in some doubt; see the notes after the results.", "structure": {"cell": {"a": 4.17, "b": 9.524, "c": 5.34}, "sites": [["Zr", "4c", 0, 0.2965, 0.25], ["Pd", "4c", 0, 0.5946, 0.25], ["Al", "4a", 0, 0, 0]], "relaxed_in": "r²SCAN", "starting_structure": "a calculated one from the Alexandria database"}, "values": {"unscreened_plasma_energy_of_free_electrons_eV": 4.49, "least_unscreened_plasma_energy_over_polarisations_eV": 3.95, "polarisation_of_plasmon_and_onset": "along c", "lowest_plasmon_eV": 15.19, "interband_onset_eV": null, "reflectance_percent": {"450 nm": 47, "550 nm": 49, "633 nm": 55, "650 nm": 55}, "permittivity_at_633_nm": {"ε1": -3.2, "ε2": 17}, "interband_ε2": {"0.5 eV": 55, "0.75 eV": 41, "1 eV": 28, "1.25 eV": 29, "1.5 eV": 26, "2 eV": 16, "3 eV": 13, "5 eV": 10}, "plasmonic_quality_−ε1/ε2_at_633_nm": 0.19, "colour_CIELAB": {"L*": 76, "a*": 2, "b*": 3, "C*": 4}, "sunlight_absorbed_by_an_opaque_piece_percent": 42, "daylight_through_a_10_nm_film_percent": 29, "width_of_hyperbolic_range_eV": 0.0, "absorption_of_a_small_sphere_in_water_um2_per_um3": {"400 to 700 nm": 17, "700 to 1350 nm": 5.6}, "mean_interband_ε2_from_800_to_2500_nm": 34}, "ground_state": {"method": "r²SCAN", "program": "dft", "energy_above_hull_meV_per_atom": 51, "magnetic_order": "none"}, "notes_on_the_results": {"notes": ["The free electrons' plasma energy is 4.49 eV (4.3 along a, 4.0 along b and 5.2 along c). The plasmon is given for light polarised along c, where the crystal conducts best. That polarisation's ε₁ first rises through zero at 2.15 eV, but with an ε₂ of 16 that is too damped to count as a plasmon. The lowest zero that is sharp, or has little loss, is the plasmon at 15.19 eV.", "Up to 8 eV, the mean ε₂ of the transitions between bands has a local peak of 56 at 0.5 eV. For light polarised along c, the ε₂ of the transitions between bands is already over 1 at 0.3 eV, the lowest energy that is looked at, so no onset is given. A clear window, in which it stays under 1 just above the plasmon, is looked for only where the plasmon lies under 5 eV.", "At 633 nm, by axis, ε is −0.02 + 16i along a, −7.8 + 20i along b and −1.8 + 15i along c. Depending on the polarisation, it reflects 50% along a, 62% along b and 52% along c, a contrast of 12 points.", "The absorption of a small sphere of it in water has no strong, clear peak between 0.5 and 5 eV, but rises to 47 μm² per μm³ by 5 eV. The sphere's plasmon needs ε₁ near −3.5 and a small ε₂.", "From 2.08 eV to 3.76 eV, ε₁ is negative for one polarisation and positive for another, and that is the widest of several such stretches. But to count as hyperbolic it has to be larger in size than ε₂ in both, and no such range is 0.05 eV wide. Within that stretch it comes nearest at 3.08 eV, where ε is 2.4 + 13i along a, −4.7 + 15i along b and −2.3 + 10i along c.", "The remaining notes are on the crystal's structure and ground state.", "The crystal lies 51 meV per atom above another structure of this formula, one built by analogy with a form of ZrPtAl, in space group P-62c."]}, "run_times": {"this_property": ["r²SCAN single point with independent-particle optics (6 atoms, 600 k-points, 300-point k-mesh for the optics, 87 bands, k·p interpolation between the k-points): 3.1 min on 4 vCPUs (Intel Xeon)."]}}